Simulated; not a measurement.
{"formula": "Mn2NiGaN", "space_group": "P4/mmm", "property": "relaxed structure and formation energy", "method": {"name": "r²SCAN", "program": "dft", "known_error": "On magnetic metals in our tests, it missed measured formation enthalpies by 0.08 eV per atom and volumes by 2% on average. Its competing phases and elements may have used any of our builds. Put on one zero, their energies agreed within 0.13 meV per atom in nine of ten, but about one magnetic run in fifty ended in another state."}, "notes": ["A learned potential took the relaxation's first steps, and DFT finished it. No distortion of lower symmetry was looked for, except any that an order of spins or orbitals brings, so the crystal may be unstable against one.", "The hull is built from a list of measured and predicted phases of these elements, in the same method. Most of those were relaxed by a learned potential and then loosely by DFT, which in a few left the potential's cell as it was.", "In our tests the cohesive energies of 22 transition metals missed by 0.4 eV per atom on average, and a compound carries its elements' errors in proportion.", "The states at the Fermi level are averaged over about 0.1 eV.", "Our list of phases has no other structure of this formula, so none was compared.", "r²SCAN can give a metal moments that are too large, or that the real one lacks, and can choose the wrong order."], "caution": "Some of these results are doubtful; see the notes after them.", "values": {"formation_energy_eV_per_atom": -0.358, "energy_above_hull_meV_per_atom": 131, "cohesive_energy_eV_per_atom": 4.11, "band_gap_eV": 0.0, "states_at_fermi_level_per_eV_per_atom": 0.33, "unenhanced_sommerfeld_coefficient_mJ_per_K2_per_mol_of_atoms": 0.78, "density_g_per_cm3": 7.17, "volume_Å3_per_atom": 11.69, "magnetic_order": "antiferromagnetic", "kind_of_order_is_decided_in_this_method": true, "net_moment_μB_per_formula_unit": 0.0, "dimensions_of_bonding": 3, "is_polar": false, "nearest_neighbours_Å": {"Ni–N": 1.92, "Mn–N": 1.95, "Mn–Ga": 2.74}, "neighbours": {"Mn": "2 N at 1.95 Å (180° apart), 4 Ni at 2.74 Å, 4 Ga at 2.74 Å and 4 Mn at 2.76 Å", "Ni": "2 N at 1.92 Å (180° apart), 8 Mn at 2.74 Å and 4 Ga at 2.76 Å", "Ga": "8 Mn at 2.74 Å and 4 Ni at 2.76 Å [cuboctahedron]", "N": "2 Ni at 1.92 Å and 4 Mn at 1.95 Å [NNi₂Mn₄ octahedron]"}, "shortest_distances_of_other_pairs_Å": {"Ni–Ni": 3.85, "Ga–Ga": 3.85}, "lowest_mixture_of_other_formulas": [{"formula": "Mn3N2", "space_group": "I4/mmm", "share_of_atoms": 0.5, "formation_energy_eV_per_atom": -0.585, "structure_is_from": "the Materials Project"}, {"formula": "MnNiGa", "space_group": "P6_3/mmc", "share_of_atoms": 0.2, "formation_energy_eV_per_atom": -0.367, "structure_is_from": "the Materials Project"}, {"formula": "Ni2Ga3", "space_group": "P-3m1", "share_of_atoms": 0.167, "formation_energy_eV_per_atom": -0.426, "structure_is_from": "the Materials Project"}, {"formula": "Ni2MnGa", "space_group": "I4/mmm", "share_of_atoms": 0.133, "formation_energy_eV_per_atom": -0.391, "structure_is_from": "the Materials Project"}], "energy_above_that_mixture_meV_per_atom": 131}, "structure": {"cell": {"a": 3.899, "c": 3.846}, "sites": [["Mn", "2e", 0, 0.5, 0.5], ["Ni", "1a", 0, 0, 0], ["Ga", "1c", 0.5, 0.5, 0], ["N", "1b", 0, 0, 0.5]], "relaxed_in": "r²SCAN", "before_relaxation": {"source": "a calculated one from the Alexandria database", "space_group": "P4/mmm", "cell": {"a": 3.769, "c": 3.884}, "sites": [["Mn", "2e", 0, 0.5, 0.5], ["Ni", "1a", 0, 0, 0], ["Ga", "1c", 0.5, 0.5, 0], ["N", "1b", 0, 0, 0.5]]}}, "notes_on_the_results": {"notes": ["The formation energy is relative to antiferromagnetic δ-Mn (lower in r²SCAN than its usual form), ferromagnetic fcc Ni, α-Ga and N₂ molecules.", "In its magnetic order, a distortion shifts atoms by up to 0.02 Å, which is averaged out in the structure that is given."]}, "run_times": {"relaxation_and_ground_state": ["The learned potential PET-OMat, first guess at the structure, which DFT may not use (5 atoms): 9 s on 4 vCPUs (AMD EPYC).", "r²SCAN single point, 14 runs: from 5 s (5 atoms, 144 k-points, spin-polarised) to 25 s (20 atoms, 160 k-points, spin-polarised, light settings) on 4 vCPUs, summing to 2.5 min.", "r²SCAN single point, 3 runs (spin-polarised): from 10 s (20 atoms, 192 k-points, light settings) to 35 s (20 atoms, 400 k-points) on 16 vCPUs, summing to 57 s.", "r²SCAN relaxation (5 atoms, 686 k-points, spin-polarised, 6 steps): 18 s on 4 vCPUs (AMD EPYC).", "r²SCAN relaxation, 3 runs (spin-polarised): from 18 s (10 atoms, 7×7×7 k-mesh, 6 steps) to 28 s (10 atoms, 384 k-points, 5 steps) on 16 vCPUs, summing to 67 s.", "r²SCAN single point with band energies (20 atoms, 400 k-points, bands at 118 k-points, spin-polarised): 86 s on 16 vCPUs (Intel Xeon).", "Together these used 68 vCPU-minutes."]}}